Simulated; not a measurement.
{"step": "Ru(CH3NC(CH3)NCH2)(Me-amd)* → Ru(Me-amd)* + CH3NC(CH3)NCH2*", "abbreviations": {"Me-amd": "N,N'-dimethylacetamidinate, C4H9N2"}, "face": "RuAl(110)", "about": "Part of a network of reactions for the thermal atomic layer deposition of RuAl on itself. The slab was cut from the crystal at rev-vdW-DF2's lattice (a = 2.993 Å), and is 6.3 Å thick, with its lowest 50% of atoms held and Al and Ru outermost. In rev-vdW-DF2 its surface energy is 42% above that of the lowest face that was tried, (100), at chemical potentials midway between those of the film's equilibria with its two neighbouring solids. In rev-vdW-DF2's tests of this slab with Cl, CO and an adatom, a finer k-mesh than the energies' moved an energy of adsorption by up to 0.007 eV (0.4%), a wider cell (where the site was the same) by 0.01 eV (0.6%), and more held layers by 0.05 eV (2.7%), where the percentages are of those energies' mean size. The clean slab has no moment in rev-vdW-DF2, but r²SCAN+rVV10 has a magnetic state that is 1 meV an atom lower, which isn't used.", "method": "Plane-wave PAW DFT in our DFT code. rev-vdW-DF2 made the structures and vibrations, from starts that learned potentials proposed, and r²SCAN+rVV10, optB88-vdW and RPBE are single points on those structures. optB88-vdW is close kin to rev-vdW-DF2, so their agreement shows little, and RPBE has no dispersion, so it binds large fragments too weakly. A star marks what is adsorbed. Each fragment is alone in its cell on a clean face, where a film that grows is crowded and rough. Energies are electronic, with no zero-point energy unless they say so. The slab is Al56Ru56, with its lowest 56 atoms held, in a cell of 1.77 nm² by 25 Å, with a dipole correction. Its k-mesh is 2×2 shifted for structures and 3×3 shifted for energies, which are extrapolated from a Gaussian smearing of 0.2 eV. Each energy had a search for lower electronic states. rev-vdW-DF2's also tested for a magnet, and the other methods have spin only where it found one. Wavenumbers are with the slab held still, so by the reduced mass the stretch of a bond to one of its atoms is too low, by up to about half where that atom is much the lighter. Reactants and products are each at their lowest found, and apart, from runs that aren't among those timed here. Atoms count as bonded within 1.22 times the sum of their covalent radii plus 0.1 Å, and hollows of different stacking aren't told apart.", "search": "The learned potential PET-MAD began 32 scans, and refined the lowest, which it also tried at 24 other places. Another learned potential climbed from 32 copies of the lowest tops. A second search began from a low pose of Ru(CH3NC(CH3)NCH2)(Me-amd)* that DFT had relaxed. DFT tried 3 of the lowest paths, and a lower one may exist. Moves between sites and conformers are taken to be faster than the step. One calculator jumped between all these structures, which is the likely cause of any warning on its trajectory's energy.", "known_errors": ["Against 15 barriers of small molecules on Ru, Rh, Ir and NiAl, derived from measurements (three are those of functionals that match molecular beams, one of them RPBE), the mean absolute error was 0.41 eV (46% of the mean size) in rev-vdW-DF2, 0.50 (55%) in r²SCAN+rVV10, 0.35 (39%) in optB88-vdW and 0.16 (18%) in RPBE. On average rev-vdW-DF2 put the 7 from the gas 0.56 eV (77%) too low, the 5 splittings on the surface 0.29 eV (31%) too low and the 3 recombinations 0.28 eV (22%) too high. In rev-vdW-DF2, 29 differences between them of over 0.2 eV (0.87 on average) were 58% off, and 86% had the right sign. So rev-vdW-DF2 missed our pass mark (0.2 eV and 25%, with differences under 50% off and 85% right in sign). RPBE met it. Trends between faces are barely tested. No measured case had a halogen, a precursor or a large ligand, or was on Mo or a silicide.", "In all 26 whole reactions that were checked against tabulated enthalpies (of metal halides, carbonyls and RuO₄), all four methods put the way from the gaseous precursor to the film too far uphill, by a mean 1.6 to 1.9 eV a molecule (47% to 57% of the mean size). Their spread doesn't show this error, and how it's shared among the steps is unknown.", "A random 162 steps were searched again on PET-MAD alone, about three times as hard and from another seed. In rev-vdW-DF2 its top was over 0.1 eV lower (about 14% of a typical barrier) in 24, and that much higher in 11. Only 10 of the lower ones were converged saddles that lead to the products, and those were at most 0.5 eV lower.", "As a test of the program alone, VASP made r²SCAN+rVV10 single points on the same structures for 1099 steps of smaller fragments without spin. Its barriers differed from our DFT code's by a mean 0.004 eV (0.6% of their mean size), and by at most 0.03."], "outcome": "The top is a saddle that was converged on DFT's forces, with a negative curvature along its mode. DFT relaxations from its two sides gave the structures before and after it. Those could stop at 0.05 eV/Å, so either may be a shelf and no true minimum.", "top_above_the_reactants_eV": {"rev-vdW-DF2": 1.72, "r²SCAN+rVV10": 1.77, "optB88-vdW": 1.66, "RPBE": 1.61, "range": "0.16 eV, 9% of their mean size (0.11 eV without RPBE)"}, "reaction_energy_eV": {"rev-vdW-DF2": 0.42, "r²SCAN+rVV10": 0.35, "optB88-vdW": 0.35, "RPBE": -0.4, "range": "0.82 eV, 216% of their mean size (0.07 eV without RPBE)", "signs": "differ, but only by RPBE's"}, "rates": {"about": "By transition-state theory, at kT/h over the highest in free energy of the top and the two sides, with no tunnelling, diffusion or count of equivalent paths. Where two fragments meet, a constant is per site, and is to be multiplied by both coverages. The adsorbate's atoms vibrate harmonically on a rigid slab, with imaginary modes and those under 50 cm⁻¹ raised to that, which understates the entropy of what is loosely bound.", "°C": [200, 300, 400], "forward": {"rev-vdW-DF2_zero_point_change_to_the_top_eV": -0.05, "rev-vdW-DF2_prefactor_over_the_top_at_300_°C_per_s": "4.5e+13", "log10_rate_constant_per_s": {"rev-vdW-DF2": [-4.3, -1.1, 1.2], "r²SCAN+rVV10": [-4.8, -1.5, 0.8], "optB88-vdW": [-3.5, -0.5, 1.7], "RPBE": [-3.0, 0.0, 2.0], "range": [1.8, 1.5, 1.2], "range_without_RPBE": [1.3, 1.0, 0.9]}}, "backward": {"rev-vdW-DF2_zero_point_change_to_the_top_eV": 0.04, "rev-vdW-DF2_prefactor_over_the_top_at_300_°C_per_s": "1.1e+10", "log10_rate_constant_per_s": {"rev-vdW-DF2": [-4.1, -1.7, 0.0], "r²SCAN+rVV10": [-5.4, -2.8, -0.9], "optB88-vdW": [-4.1, -1.7, 0.0], "RPBE": [-11.7, -7.9, -5.3], "range": [7.6, 6.2, 5.3], "range_without_RPBE": [1.3, 1.1, 0.9]}}}, "in_rev-vdW-DF2": {"apart": {"Ru(CH3NC(CH3)NCH2)(Me-amd)*": "Ru to 1 Al and 3 Ru; C to 1 Ru (×3); N to 1 Ru (×4)", "Ru(Me-amd)*": "Ru to 2 Al and 2 Ru", "CH3NC(CH3)NCH2*": "C to 2 Ru; H to 1 Ru; N to 1 Al and 1 Ru; N to 1 Ru"}, "along_the_path": {"before": {"eV_against_the_top_on_the_structures_mesh": -1.14, "parting_Ru1–N11_Å": 2.06, "bonded": "Ru to 1 Al and 4 Ru; C to 1 Ru (×2); N to 1 Al and 1 Ru; N to 1 Ru (×3)"}, "top": {"eV_against_the_top_on_the_structures_mesh": 0.0, "parting_Ru1–N11_Å": 3.08, "bonded": "Ru to 2 Al and 2 Ru; C to 1 Ru (×2); N to 1 Al and 1 Ru; N to 1 Ru (×3)"}, "after": {"eV_against_the_top_on_the_structures_mesh": -0.04, "parting_Ru1–N11_Å": 3.62, "bonded": "Ru to 2 Al and 2 Ru; C to 1 Ru (×2); N to 1 Al and 1 Ru; N to 1 Ru (×3)"}}, "at_the_top": {"bonds_to_the_slab_Å": {"Ru1–Al(s)": [2.32, 2.78], "Ru1–Ru(s)": [2.78, 2.8], "C2–Ru(s)": [2.16], "N5–Ru(s)": [2.11], "N5–Al(s)": [2.15], "N11–Ru(s)": [2.1], "N20–Ru(s)": [2.15], "C21–Ru(s)": [2.2], "N26–Ru(s)": [2.08]}, "own_bonds_Å": {"C2–N5": 1.4, "N5–C6": 1.39, "C6–C7": 1.5, "C6–N11": 1.33, "N11–C12": 1.47, "Ru1–N20": 2.19, "C16–N20": 1.47, "N20–C21": 1.46, "C21–C22": 1.51, "Ru1–N26": 2.0, "C21–N26": 1.41, "N26–C27": 1.46}, "bader_charge_e": -1.61, "bader_charges_e": {"Ru1": -0.15, "C2": 0.16, "N5": -1.26, "C6": 0.9, "C7": 0.03, "N11": -1.08, "C12": 0.31, "C16": 0.31, "N20": -0.95, "C21": 0.53, "C22": 0.0, "N26": -1.01, "C27": 0.33}, "work_function_eV": {"clean": 4.91, "with_it": 3.66}, "d_band_centre_of_the_bonded_atoms_when_clean_eV": -0.83, "largest_move_of_a_slab_atom_Å": 0.28, "wavenumbers_cm-1": "50i 66 82 88 99 114 133 144 155 166 177 181 187 206 223 227 241 255 265 279 286 314 334 339 347 371 427 432 483 495 542 544 593 616 725 730 789 862 953 983 994 1009 1011 1038 1067 1067 1074 1083 1087 1087 1115 1122 1169 1181 1276 1317 1345 1347 1370 1376 1386 1407 1410 1413 1416 1419 1421 1424 1427 1429 1438 1446 1468 2855 2878 2901 2908 2908 2928 2946 2971 2972 2983 2995 3004 3008 3013 3020 3038 3056", "structure_Å": "Ru1 0.00 0.00 1.87; C2 -0.77 3.26 2.05; H3 -0.08 2.89 2.82; H4 -0.91 4.36 2.13; N5 -1.95 2.53 1.83; C6 -2.37 1.54 2.70; C7 -2.37 1.84 4.17; H8 -2.09 0.97 4.77; H9 -3.39 2.14 4.48; H10 -1.69 2.67 4.40; N11 -3.03 0.52 2.16; C12 -3.83 -0.30 3.07; H13 -3.26 -0.63 3.95; H14 -4.71 0.28 3.41; H15 -4.20 -1.18 2.53; C16 -1.01 -2.65 3.21; H17 -0.69 -2.14 4.14; H18 -2.07 -2.45 3.02; H19 -0.89 -3.74 3.33; N20 -0.24 -2.17 2.05; C21 1.21 -2.28 2.16; C22 1.81 -3.39 2.98; H23 1.62 -3.21 4.05; H24 2.90 -3.46 2.82; H25 1.38 -4.36 2.71; N26 1.71 -0.97 2.26; C27 2.83 -0.59 3.12; H28 3.66 -1.30 3.03; H29 3.19 0.40 2.81; H30 2.49 -0.54 4.17; Al(s) -0.74 -0.53 -0.27; Al(s) 1.73 1.22 0.06; Ru(s) -0.66 2.13 0.21; Ru(s) 1.79 -1.39 0.23; Al(s) -3.14 3.00 0.10; Ru(s) -3.11 0.34 0.08; Ru(s) -0.67 -3.05 0.13"}}, "notes": ["Whatever has over nine atoms other than H is in a wider cell than the rest. Each energy is taken against its own cell's clean slab."], "run_times": ["a search for a fragment's poses with the learned potential PET-MAD (142 atoms): 1,115 s on 16 vCPUs (Intel Xeon).", "a search for a step's saddles with the learned potential PET-MAD, 2 runs (142 atoms): 1,878 to 3,667 s each on 16 vCPUs (AMD EPYC, Intel Xeon).", "rev-vdW-DF2 search for a saddle and its ends in our DFT code, with the learned potential PET-MAD choosing the steps, 3 runs (142 atoms): 709 to 1,782 s each on 16 vCPUs (AMD EPYC, Intel Xeon).", "rev-vdW-DF2 relaxation of a slab in our DFT code (112 atoms): 59 s on 16 vCPUs (Intel Xeon).", "rev-vdW-DF2 single point on a slab in our DFT code, with a search for lower electronic states, 3 runs (112 to 142 atoms): 43 to 1,091 s each on 16 vCPUs (AMD EPYC, Intel Xeon).", "r²SCAN+rVV10 single point on a slab in our DFT code, with a search for lower electronic states, 2 runs (112 to 142 atoms): 177 to 408 s each on 16 vCPUs (AMD EPYC).", "optB88-vdW single point on a slab in our DFT code, with a search for lower electronic states, 2 runs (112 to 142 atoms): 90 to 302 s each on 16 vCPUs (AMD EPYC, Intel Xeon).", "RPBE single point on a slab in our DFT code, with a search for lower electronic states, 2 runs (112 to 142 atoms): 69 to 195 s each on 16 vCPUs (AMD EPYC, Intel Xeon).", "searches for saddles and their ends with a learned potential, and not DFT (142 atoms): 44 s on one shared H100.", "rev-vdW-DF2 force constants of an adsorbate by finite differences in our DFT code, 5 runs (142 atoms): 923 to 1,869 s each on 16 vCPUs (AMD EPYC, Intel Xeon)."]}